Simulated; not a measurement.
{"series": "Rh(cod)(Cp)* → Rh(cyclo[CH2CH2CHCHCH2CHCHCH])(Cp)* + H* (cod is 1,5-cyclooctadiene, C8H12) (Cp is cyclopentadienyl, C5H5) on Rh(211)", "what_changes": "the layer that covers the face", "about": "These values are gathered from the members' own records, and the series may have further members that aren't given here. A pair of members is compared in the methods that have both. The methods disagree on it if two put it in opposite orders, each by more than any stated margin, and it's otherwise too close to tell if one is within that margin. Signs are counted likewise. A percentage is null where the mean size is within the margin. Agreement between methods doesn't show that they're right.", "quantities": [{"quantity": "the top above the free molecule, in eV", "methods_and_checks": ["Plane-wave PAW DFT. rev-vdW-DF2 made the structures and vibrations, from starts that learned potentials proposed, and r²SCAN+rVV10, optB88-vdW and RPBE are single points on those structures. optB88-vdW is close kin to rev-vdW-DF2, so their agreement shows little. RPBE has no dispersion, so it binds large fragments too weakly, to the slab and to each other. A star marks what is adsorbed. Energies are electronic, with no zero-point energy unless they say so. PET-MAD ran with D3 dispersion. A covered cell keeps its whole layer, and no barrier to getting through that is counted. Against 15 barriers of small molecules on Ru, Rh, Ir and NiAl, derived from measurements (three are those of functionals that match molecular beams, one of them RPBE), the mean absolute error was 0.41 eV (46% of the mean size) in rev-vdW-DF2, 0.50 (55%) in r²SCAN+rVV10, 0.35 (39%) in optB88-vdW and 0.16 (18%) in RPBE. On average rev-vdW-DF2 put the 7 from the gas 0.56 eV (77%) too low, the 5 splittings on the surface 0.29 eV (31%) too low and the 3 recombinations 0.28 eV (22%) too high. In rev-vdW-DF2, 29 differences between them of over 0.2 eV (0.87 on average) were 58% off, and 86% had the right sign. So rev-vdW-DF2 missed our pass mark (0.2 eV and 25%, with differences under 50% off and 85% right in sign). RPBE met it. Trends between faces are barely tested. No measured case had a halogen, a precursor or a large ligand, or was on Mo or a silicide. That check is of clean faces. Among spectators only two values were checked, water's binding among O on Ru and CO's barrier to burning among O on Rh (with 0.44 of a layer, against the measured 0.5), and the mean absolute error was 0.18 eV (20% of the mean size) in rev-vdW-DF2, 0.33 (37%) in r²SCAN+rVV10, 0.18 (21%) in optB88-vdW and 0.27 (30%) in RPBE. These are too few for a pass."], "members": [{"member": "none", "rev-vdW-DF2": -2.74, "r²SCAN+rVV10": -3.32, "optB88-vdW": -2.55, "RPBE": 0.71}, {"member": "(Cp)*, 2 in the cell, or 1.1 a nm² (Cp is cyclopentadienyl, C5H5)", "note": "Its own record lists doubts.", "rev-vdW-DF2": -1.97, "r²SCAN+rVV10": -2.64, "optB88-vdW": -1.78, "RPBE": 1.96}, {"member": "CO*, 13 in the cell, or 7.3 a nm²", "note": "Its own record lists doubts.", "rev-vdW-DF2": -1.4, "r²SCAN+rVV10": -1.95, "optB88-vdW": -1.33, "RPBE": 2.93}, {"member": "NH*, 14 in the cell, or 7.9 a nm²", "note": "Its own record lists doubts.", "rev-vdW-DF2": 0.23, "r²SCAN+rVV10": -0.09, "optB88-vdW": 0.08, "RPBE": 2.08}, {"member": "O*, 14 in the cell, or 7.9 a nm²", "note": "Its own record lists doubts. ", "rev-vdW-DF2": -0.15, "r²SCAN+rVV10": -0.69, "optB88-vdW": -0.08, "RPBE": 3.45}, {"member": "H*, 20 in the cell, or 11.2 a nm²", "note": "Its own record lists doubts.", "rev-vdW-DF2": -1.74, "r²SCAN+rVV10": -2.5, "optB88-vdW": -1.43, "RPBE": 1.9}], "agreement": {"margin": 0.05, "all methods but RPBE": {"on_each_member's_sign": {"agree": 5, "disagree": 1}, "on_each_pair's_order": {"agree": 15, "disagree": 0}}, "all methods": {"on_each_member's_sign": {"agree": 0, "disagree": 6}, "on_each_pair's_order": {"agree": 12, "disagree": 3}}, "r²SCAN+rVV10 against rev-vdW-DF2": {"on_each_member's_sign": {"agree": 5, "disagree": 1}, "on_each_pair's_order": {"agree": 15, "disagree": 0}, "mean_difference": -0.57, "mean_absolute_difference_as_percent_of_the_mean_size": 41.6, "mean_absolute_difference_in_changes_between_members_as_percent_of_their_mean_size": 12.7}, "optB88-vdW against rev-vdW-DF2": {"on_each_member's_sign": {"agree": 6, "disagree": 0}, "on_each_pair's_order": {"agree": 15, "disagree": 0}, "mean_difference": 0.113, "mean_absolute_difference_as_percent_of_the_mean_size": 11.9, "mean_absolute_difference_in_changes_between_members_as_percent_of_their_mean_size": 13.5}, "RPBE against rev-vdW-DF2": {"on_each_member's_sign": {"agree": 1, "disagree": 5}, "on_each_pair's_order": {"agree": 12, "disagree": 3}, "mean_difference": 3.47, "mean_absolute_difference_as_percent_of_the_mean_size": 252.7, "mean_absolute_difference_in_changes_between_members_as_percent_of_their_mean_size": 67.2}}}]}